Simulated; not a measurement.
{"formula": "LaTiSe3", "space_group": "Pnma", "property": "Bader charges", "method": {"name": "r²SCAN, with Bader's analysis of the density", "program": "our DFT code", "known_error": "In our tests on over 100 crystals, our DFT code's and VASP's mean charges of an element differed by 0.01 e in the median, and by about 0.3 e at most, in perchlorates, where our DFT code's match a calculation with all the electrons."}, "notes": ["Sites are numbered by element in the order of the structure's list, and are given only where an element's atoms differ by 0.05 e or more.", "A Bader charge is not an oxidation state: in a salt it's usually smaller, and in an alloy it also counts how the atoms share the space.", "Our own script averages the atoms' charges, and gives any maximum of the density on a bond between two like atoms of a non-metal or metalloid to those atoms.", "The remaining notes are on the crystal's structure and ground state.", "r²SCAN can choose the wrong magnetic order, or give one to a crystal that really has none."], "caution": "The crystal's structure or ground state is in some doubt; see the notes after the results.", "values": {"mean_charges_e": {"La": 1.85, "Ti": 1.6, "Se": -1.15}, "charges_of_unlike_sites_e": {"Se1": -1.17, "Se2": -1.15, "Se3": -1.12}, "mean_basin_volumes_Å3": {"La": 21.3, "Ti": 10.8, "Se": 28.6}}, "structure": {"cell": {"a": 8.338, "b": 4.108, "c": 13.762}, "sites": [["La", "4c", 0.0841, 0.25, 0.1687], ["Ti", "4c", 0.3406, 0.25, 0.9495], ["Se", "4c", 0.1959, 0.25, 0.7858], ["Se", "4c", 0.3374, 0.25, 0.5097], ["Se", "4c", 0.4812, 0.25, 0.1116]], "relaxed_in": "r²SCAN", "starting_structure": "a calculated one from the Alexandria database"}, "ground_state": {"method": "r²SCAN", "program": "our DFT code", "energy_above_hull_meV_per_atom": 16, "magnetic_order": "antiferromagnetic"}, "notes_on_the_results": {"notes": ["The remaining notes are on the crystal's structure and ground state.", "Without a U, the gap in r²SCAN of a compound with moments on an open d shell can be several times too narrow."]}, "run_times": {"this_property": ["Our DFT code, r²SCAN single point with Bader charges (20 atoms, 288 k-points, spin-polarised): 5.8 min on 16 vCPUs (Intel Xeon)."]}}